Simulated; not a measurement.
{"formula": "KCo2Se3", "space_group": "P2_1/m", "property": "Bader charges", "method": {"name": "r²SCAN, with Bader's analysis of the density", "program": "our DFT code", "known_error": "In our tests on over 100 crystals, our DFT code's and VASP's mean charges of an element differed by 0.01 e in the median, and by about 0.3 e at most, in perchlorates, where our DFT code's match a calculation with all the electrons."}, "notes": ["Sites are numbered by element in the order of the structure's list, and are given only where an element's atoms differ by 0.05 e or more.", "A Bader charge is not an oxidation state: in a salt it's usually smaller, and in an alloy it also counts how the atoms share the space.", "Our own script averages the atoms' charges, and gives any maximum of the density on a bond between two like atoms of a non-metal or metalloid to those atoms.", "The remaining notes are on the crystal's structure and ground state.", "A non-collinear magnetic order, of which none was calculated, may be lower.", "r²SCAN's large moments can open a gap in a chalcogenide or pnictide of Fe, Co or Ni that is really a metal, as FeSe is, though a real gap may also be over twice as wide.", "r²SCAN can choose the wrong magnetic order, or give one to a crystal that really has none."], "caution": "The crystal's structure or ground state is in some doubt; see the notes after the results.", "values": {"mean_charges_e": {"K": 0.81, "Co": 0.61, "Se": -0.68}, "charges_of_unlike_sites_e": {"Se1": -0.51, "Se2": -0.76, "Se3": -0.77}, "mean_basin_volumes_Å3": {"K": 21.5, "Co": 11.5, "Se": 29.2}}, "structure": {"cell": {"a": 8.346, "b": 3.676, "c": 9.773, "beta": 118.2}, "sites": [["K", "2e", 0.0255, 0.25, 0.2505], ["Co", "2e", 0.4817, 0.25, 0.1482], ["Co", "2e", 0.5131, 0.25, 0.592], ["Se", "2e", 0.3453, 0.25, 0.8743], ["Se", "2e", 0.6807, 0.25, 0.4367], ["Se", "2e", 0.7213, 0.25, 0.859]], "relaxed_in": "r²SCAN", "starting_structure": "a calculated one from the Open Quantum Materials Database"}, "ground_state": {"method": "r²SCAN", "program": "our DFT code", "energy_above_hull_meV_per_atom": 49, "magnetic_order": "antiferromagnetic"}, "notes_on_the_results": {"notes": ["The remaining notes are on the crystal's structure and ground state.", "In its magnetic order, a distortion strains the crystal by up to 1.6% and shifts atoms by up to 0.06 Å, which is averaged out in the structure that is given."]}, "run_times": {"this_property": ["Our DFT code, r²SCAN single point with Bader charges, with its SCF unconverged (24 atoms, 100 k-points, spin-polarised): 11 min on 16 vCPUs (Intel Xeon).", "Our DFT code, r²SCAN single point with Bader charges (24 atoms, 100 k-points, spin-polarised): 8.9 min on 32 vCPUs (Intel Xeon).", "Together these used 7.6 vCPU-hours."]}}